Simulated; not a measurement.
{"formula": "Cs2CrIF6", "space_group": "I4/mmm", "property": "orbital make-up of the electronic states", "method": {"name": "r²SCAN+U (U = 1 eV on Cr), with Löwdin's projections of the states", "program": "our DFT code", "known_error": "In our tests on eleven compounds of Cr to Ni, VASP's U, which acts on other orbitals than our DFT code's, gave the d states 1 to 9 points more of the valence edge, in one made the lowest empty state another band's, and moved the d states' centre up by up to 0.4 eV and the anion's p down by up to 0.6 in the five where those were compared, while another choice of orbitals often changes a share by 10 to 60% of itself."}, "notes": ["Our DFT code projects the states on free atoms' orbitals, made orthogonal by Löwdin's method, and our own script averages over energy, so counts and shares are approximate.", "A shell's centre is the mean energy of the middle 80% of its filled states, over all its element's atoms, and its marks are the means around their 10% and 90% points. Its count includes its share of the bonds, so a formally empty shell has one too.", "What a shell has below the lowest energy that is counted, as in the 2s bands of N, O and F, is left out, so its count can be short.", "Energies are from the valence-band top, and states are counted down to −12 eV, or −17 for Cs 5p. A shell may have gaps between its marks, so its centre is a mean and needn't be a level. Weight in a distant band can pull a mark far out, and the centre too.", "The U lowers the filled states of the shell that it acts on and raises the empty ones, so these figures depend on its size.", "The shares of the highest filled and the lowest empty state are means over any states that are degenerate with them. Those within 0.3 eV can differ, since a flatter band nearby can outweigh that state.", "The rest of the states lies in shells that aren't named, such as most elements' outer s, or in no orbital, as between the atoms. Most metals' empty p shells aren't projected on, so their neighbours' counts and shares take in part of that weight.", "The empty d shell of Cs isn't projected on, so the other atoms' shares take in part of that weight.", "These states are calculated without spin–orbit coupling, which would split Cs 5p and I 5p.", "The remaining notes are on the crystal's structure and ground state.", "In our tests on five chlorides and bromides, the gap in r²SCAN with a U was up to 1.5 eV too narrow. We have tested no fluoride, whose gap may be several eV too narrow.", "r²SCAN+U can choose the wrong magnetic order, or give one to a crystal that really has none."], "caution": "The crystal's structure or ground state is in some doubt; see the notes after the results.", "structure": {"cell": {"a": 7.197, "c": 8.18}, "sites": [["Cs", "4d", 0, 0.5, 0.25], ["Cr", "2a", 0, 0, 0], ["I", "2b", 0, 0, 0.5], ["F", "4e", 0, 0, 0.242], ["F", "8h", 0.1852, 0.1852, 0]], "relaxed_in": "r²SCAN+U (U = 1 eV on Cr)", "starting_structure": "a calculated one from the Alexandria database"}, "values": {"filled_shells": {"Cs 5p": {"electrons_per_atom": 6.0, "centre_eV": -7.18, "lower_mark_eV": -7.5, "upper_mark_eV": -6.6}, "Cr 3d": {"electrons_per_atom": 3.9, "centre_eV": -2.21, "lower_mark_eV": -5.3, "upper_mark_eV": -0.1}, "I 5p": {"electrons_per_atom": 4.3, "centre_eV": -1.59, "lower_mark_eV": -6.5, "upper_mark_eV": -0.7}, "F 2p": {"electrons_per_atom": 5.6, "centre_eV": -3.8, "lower_mark_eV": -5.8, "upper_mark_eV": -2.2}}, "shares_within_0.3_eV_of_the_valence_band_top_percent": {"Cr 3d": 64, "F 2p": 31, "I 5p": 1, "the rest": 4}, "shares_within_0.3_eV_of_the_conduction_band_bottom_percent": {"I 5p": 52, "Cr 3d": 29, "F 2p": 7, "the rest": 13}, "shares_of_the_highest_filled_state_percent": {"Cr 3d": 64, "F 2p": 32, "the rest": 4}, "shares_of_the_lowest_empty_state_percent": {"I 5p": 51, "Cr 3d": 29, "F 2p": 5, "the rest": 15}, "other_spins_edge_below_the_valence_band_top_eV": 0.71, "other_spins_edge_above_the_conduction_band_bottom_eV": 0.36, "top_and_bottom_have_opposite_spins": false}, "ground_state": {"method": "r²SCAN+U", "program": "our DFT code", "energy_above_hull_meV_per_atom": 119, "magnetic_order": "ferromagnetic", "kind_of_order_is_decided_in_this_method": false}, "notes_on_the_results": {"notes": ["The highest energy at which Cs 5p holds most of the states is −6.70 eV, and the next band begins 1.00 eV above that.", "The remaining notes are on the crystal's structure and ground state.", "The magnetic order is undecided, since the lowest states are too close to rank with confidence.", "The gap depends on the order: in r²SCAN+U and on the same k-points, another state, with opposed spins and no net moment, has a gap that is 0.18 eV wider."]}, "run_times": {"this_property": ["Our DFT code, r²SCAN+U single point with density of states (10 atoms, 5×5×5 k-mesh, 11×11×11 k-mesh for the density of states, spin-polarised): 16 s on 16 vCPUs (AMD EPYC)."]}}